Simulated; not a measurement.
{"formula": "Li2CaSiO4", "space_group": "I-42m", "property": "Raman spectrum", "method": {"name": "harmonic modes at Γ, from force constants, Born charges and Raman tensors by perturbation theory in r²SCAN, with Placzek's formula for a powder's areas at 532 nm and 300 K, off resonance", "program": "The DFT code, with our own scripts for the modes, their symmetries and their areas", "known_error": "In our tests on 40 insulators, half of 110 measured Raman lines were met within 1.4%, and nine in ten within 7%; the line of largest area was the one that is measured strongest in 8 of 10 crystals (whose spectra we took from memory), and no efficiency was set against a measured one."}, "notes": ["Strongest means of largest area. Widths aren't calculated, and a narrow line may stand taller.", "Only a few kinds of bond are examined in naming a mode's motion, so it may also stretch others.", "Stability away from Γ wasn't calculated.", "The remaining notes are on the crystal's structure and ground state.", "The gap in r²SCAN is typically 20 to 30% too narrow, by our tests."], "structure": {"cell": {"a": 5.029, "c": 6.459}, "sites": [["Li", "4d", 0, 0.5, 0.25], ["Ca", "2a", 0, 0, 0], ["Si", "2b", 0, 0, 0.5], ["O", "8i", 0.1905, 0.1905, 0.3571]], "relaxed_in": "r²SCAN", "starting_structure": "a measured one from the Crystallography Open Database"}, "values": {"lines_allowed_by_symmetry": 14, "strongest_line_cm-1": 816, "strongest_line_percent_of_area": 58, "strongest_line_efficiency_1e-9_per_cm_per_sr": 41, "total_efficiency_1e-9_per_cm_per_sr": 71, "lines": [{"frequency_cm-1": 194, "symmetry": "B2", "area_percent_of_strongest": 2, "kinetic_energy_and_motion": "Ca 69%, O 25%"}, {"frequency_cm-1": 252, "symmetry": "E", "area_percent_of_strongest": 2, "kinetic_energy_and_motion": "Ca 68%, O 25%"}, {"frequency_cm-1": 278, "symmetry": "E", "area_percent_of_strongest": 2, "kinetic_energy_and_motion": "O 95%; turns SiO₄ groups"}, {"frequency_cm-1": 361, "symmetry": "A1", "area_percent_of_strongest": 32, "kinetic_energy_and_motion": "O 100%; bends SiO₄ groups"}, {"frequency_cm-1": 376, "symmetry": "B2", "area_percent_of_strongest": "<1", "kinetic_energy_and_motion": "Li 89%"}, {"frequency_cm-1": 419, "symmetry": "B1", "area_percent_of_strongest": "<1", "kinetic_energy_and_motion": "Li 88%"}, {"frequency_cm-1": 438, "symmetry": "B1", "area_percent_of_strongest": "<1", "kinetic_energy_and_motion": "O 88%; bends SiO₄ groups"}, {"frequency_cm-1": 469, "symmetry": "E", "area_percent_of_strongest": 5, "kinetic_energy_and_motion": "Li 74%"}, {"frequency_cm-1": 493, "symmetry": "E", "area_percent_of_strongest": 5, "kinetic_energy_and_motion": "Li 93%"}, {"frequency_cm-1": 528, "symmetry": "B2", "area_percent_of_strongest": 3, "kinetic_energy_and_motion": "O 63%, Si 35%; bends SiO₄ groups"}, {"frequency_cm-1": 536, "symmetry": "E", "area_percent_of_strongest": "<1", "kinetic_energy_and_motion": "O 60%, Li 22%, Si 17%; bends SiO₄ groups"}, {"frequency_cm-1": 816, "symmetry": "A1", "area_percent_of_strongest": 100, "kinetic_energy_and_motion": "O 100%; stretches Si–O symmetrically"}, {"frequency_cm-1": 872, "symmetry": "B2", "area_percent_of_strongest": 16, "kinetic_energy_and_motion": "O 59%, Si 40%; stretches Si–O antisymmetrically"}, {"frequency_cm-1": 889, "symmetry": "E", "area_percent_of_strongest": 5, "kinetic_energy_and_motion": "O 59%, Si 41%; stretches Si–O antisymmetrically"}], "optical_modes_by_where_symmetry_allows_them": {"Raman": "2A1 + 2B1", "Raman and infrared": "4B2 + 6E", "neither Raman nor infrared": "A2"}, "mean_electronic_permittivity": 2.9}, "ground_state": {"method": "r²SCAN", "program": "dft", "energy_above_hull_meV_per_atom": 0, "magnetic_order": "none"}, "notes_on_the_results": {"notes": ["In the vibration at 816 cm⁻¹, with the largest move of an atom taken as 0.1 Å, the first-order changes of length include +0.10 Å for Si–O (1.64 Å long), −0.04 Å for Li–O (1.95 Å long) and −0.05 to −0.01 Å for Ca–O (2.39 to 2.68 Å long, and changing most at 2.39).", "Polar modes are given at their transverse frequencies, with only the Raman area that is scattered within about 15 cm⁻¹ of those. Their longitudinal and oblique waves scatter at other frequencies, up to 1002 cm⁻¹, and are left out of the lines, the total and the shares."]}, "run_times": {"this_property": ["r²SCAN DFPT Γ-point phonons, permittivity and Born charges with their ground state (8 atoms, 5×5×5 k-mesh, further k-points of its own for the field's response): 25 s on 4 vCPUs (AMD EPYC).", "r²SCAN DFPT Raman tensors and χ⁽²⁾ with their ground state (8 atoms, 4×4×4 k-mesh, further k-points of its own for the field's response): 9 s on 16 vCPUs (AMD EPYC).", "Together these used 4.1 vCPU-minutes."]}}